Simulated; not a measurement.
{"formula": "ZrTiSn", "space_group": "I4/mmm", "property": "a calculation that gave no result", "of": {"calculation": "magnetocrystalline anisotropy", "settings": {"functional": "r2SCAN", "self-consistent": false}}, "method": {"name": "magnetocrystalline anisotropy, for the crystal as relaxed in r²SCAN", "program": "dft"}, "notes": ["The remaining notes are on the crystal's structure and ground state.", "r²SCAN can give a metal moments that are too large, or that the real one lacks, and can choose the wrong order."], "caution": "The crystal's structure or ground state is in some doubt; see the notes after the results.", "structure": {"cell": {"a": 4.036, "c": 15.553}, "sites": [["Zr", "4e", 0, 0, 0.1774], ["Ti", "4c", 0, 0.5, 0], ["Sn", "4e", 0, 0, 0.3679]], "relaxed_in": "r²SCAN", "starting_structure": "a calculated one from the Alexandria database"}, "ground_state": {"method": "r²SCAN", "program": "dft", "energy_above_hull_meV_per_atom": 6, "magnetic_order": "antiferromagnetic"}, "notes_on_the_results": {"notes": ["The anisotropy is not settled, since the spins' response to spin–orbit coupling could not be solved.", "The remaining notes are on the crystal's structure and ground state.", "Another structure of this formula, one from Alexandria in space group P4/nmm, lies 5 meV per atom below the crystal."]}, "run_times": {"this_calculation": ["r²SCAN single point with force-theorem magnetic anisotropy, stopped by an error (12 atoms, 243 k-points, spin-polarised): 39 s on 16 vCPUs (Intel Xeon)."]}}